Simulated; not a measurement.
{"formula": "Ca2AgCuF8", "space_group": "P-1", "property": "Bader charges", "method": {"name": "r²SCAN+U (U = 3 eV on Cu), with Bader's analysis of the density", "program": "our DFT code", "known_error": "In our tests on over 100 crystals, our DFT code's and VASP's mean charges of an element differed by 0.01 e in the median, and by about 0.3 e at most, in perchlorates, where our DFT code's match a calculation with all the electrons."}, "notes": ["A Bader charge is not an oxidation state: in a salt it's usually smaller, and in an alloy it also counts how the atoms share the space.", "Our own script averages the atoms' charges, and gives any maximum of the density on a bond between two like atoms of a non-metal or metalloid to those atoms.", "The remaining notes are on the crystal's structure and ground state.", "r²SCAN+U can choose the wrong magnetic order, or give one to a crystal that really has none.", "Where Cu is beyond divalent, the gap and the moments can be false: r²SCAN with a U gave both to LaCuO₃, whose films are paramagnetic metals (Wang et al., arXiv:2504.07369, 2025)."], "caution": "The crystal's structure or ground state is in some doubt; see the notes after the results.", "structure": {"cell": {"a": 3.903, "b": 5.325, "c": 7.79, "alpha": 82.4, "beta": 88.92, "gamma": 82.18}, "sites": [["Ag", "1a", 0, 0, 0], ["Ca", "2i", 0.4971, 0.49, 0.2558], ["Cu", "1b", 0, 0, 0.5], ["F", "2i", 0.053, 0.2681, 0.7782], ["F", "2i", 0.0572, 0.225, 0.2945], ["F", "2i", 0.4075, 0.7616, 0.4716], ["F", "2i", 0.449, 0.7464, 0.9745]], "relaxed_in": "r²SCAN+U (U = 3 eV on Cu)", "starting_structure": "a calculated one from the Alexandria database"}, "values": {"mean_charges_e": {"Ag": 1.27, "Ca": 1.71, "Cu": 1.42, "F": -0.76}, "mean_basin_volumes_Å3": {"Ag": 15.3, "Ca": 11.4, "Cu": 10.3, "F": 13.8}}, "ground_state": {"method": "r²SCAN+U", "program": "our DFT code", "energy_above_hull_meV_per_atom": 37, "magnetic_order": "ferrimagnetic"}, "notes_on_the_results": {"notes": ["The remaining notes are on the crystal's structure and ground state.", "The crystal has moments on Ag, which has no U, and in our tests on such compounds the gap in r²SCAN+U was typically a third of HSE06's."]}, "run_times": {"this_property": ["Our DFT code, r²SCAN+U single point with Bader charges (12 atoms, 240 k-points, spin-polarised): 32 s on 16 vCPUs (AMD EPYC)."]}}